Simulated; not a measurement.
{"formula": "RbScSnCl6", "space_group": "P312", "property": "refractive index and optical absorption", "method": {"name": "r²SCAN+rVV10 by independent particles, moved to HSE06's gap, without excitons, local fields, phonons or spin–orbit coupling", "program": "dft", "known_error": "In our tests on 54 crystals with direct gaps over 1.2 eV, it missed the refractive index measured below the gap by 3% on average, while Abbe numbers were about a quarter too high, and absorption near the edge was often only half the measured."}, "notes": ["The onsets rest on HSE06's gap, which is too narrow in such halides, and leave out excitons, which lower a real edge and so take back part of that error. In our tests on five, that gap lay from 1.5 eV under the measured edge of absorption to 0.3 above it.", "Coordinates of k are in the reciprocal axes of the conventional cell.", "The remaining notes are on the crystal's structure and ground state.", "The gap of a halide in r²SCAN+rVV10 is typically 25 to 35% too narrow, by our tests."], "caution": "Some of these results are doubtful; see the notes after them.", "values": {"refractive_index_at_long_wavelengths": 1.81, "electronic_permittivity": 3.26, "refractive_index_at_589_nm": 1.86, "refractive_index_at_589_nm_by_polarisation": {"across c": 1.9, "along c": 1.79}, "birefringence_at_long_wavelengths": 0.083, "birefringence_at_589_nm": 0.105, "abbe_number": 19, "onset_of_direct_absorption_at_1_per_μm_eV": 4.22, "onset_above_band_gap_eV": 0.02, "onset_of_direct_absorption_at_10_per_μm_eV": 4.22, "direct_absorption_at_589_nm_per_μm": 0, "efficiency_of_an_ideal_solar_cell_0.5_μm_thick_by_direct_absorption_percent": 0.0}, "structure": {"cell": {"a": 7.024, "c": 6.703}, "sites": [["Rb", "1a", 0, 0, 0], ["Sc", "1d", "1/3", "2/3", 0.5], ["Sn", "1f", "2/3", "1/3", 0.5], ["Cl", "6l", 0.0348, 0.3887, 0.2827]], "relaxed_in": "r²SCAN+rVV10", "starting_structure": "a calculated one from the Alexandria database"}, "ground_state": {"method": "r²SCAN+rVV10", "program": "dft", "energy_above_hull_meV_per_atom": 44, "magnetic_order": "none"}, "notes_on_the_results": {"notes": ["Every transition is moved up by 0.94 eV, which makes the least direct gap 4.22 eV, as in HSE06. The band gap in HSE06 is 4.20 eV, and without phonons nothing is absorbed between the two.", "The transition across r²SCAN+rVV10's least direct gap, at a point near k = (0.67, −0.33, 0.17), is weak: its Kane energy 2|p|²/m is 0.96 eV, as a mean over polarisations (1.4 across c and 0.00 along c). That is summed over the 2 transitions within about 0.03 eV of the lowest. The first transition at that point whose mean Kane energy is 1 eV or more lies 1.15 eV higher. But absorption is strong just above that gap, so the transition across the least direct gap doesn't describe the edge.", "The polarisations' onsets lie close together: their spread, from where one reaches 1 per μm to where all do, is 0.03 eV.", "Up to 11 eV, the mean ε₂, smoothed by 0.1 eV, has peaks of 4.8 at 4.3 eV, 1.4 at 5.1 eV, 5.5 at 6.1 eV and 6.8 at 7.9 eV.", "Spin–orbit coupling, which is left out, narrows the least direct gap by 0.07 eV, and may move the onsets by as much."]}, "run_times": {"this_property": ["HSE06 single point with band energies (9 atoms, 3×3×3 k-mesh, bands at 6 k-points): 33 s on 16 vCPUs (Intel Xeon).", "r²SCAN+rVV10 single point with independent-particle optics (9 atoms, 80 k-points, 93 bands, k·p interpolation between the k-points): 53 s on 4 vCPUs (Intel Xeon).", "r²SCAN+rVV10 single point with independent-particle optics (9 atoms, 80 k-points, 1 k-point for the optics, 26 empty bands): 41 s on 4 vCPUs (Intel Xeon).", "Together these used 15 vCPU-minutes."]}}